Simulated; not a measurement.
{"property": "XPS core-level shifts at a defect", "host": "bulk 2H-WSe₂", "formula": "WSe2", "space_group": "P6_3/mmc", "defect": "O on a site of Se next to a vacancy of Se", "symbol": "O_Se–v_Se(0)", "charge": 0, "series": ["Core-level shifts of O in bulk 2H-WSe₂", "Core-level shifts of the host's atoms around a guest on a site of Se next to a vacancy of Se in bulk 2H-WSe₂"], "method": "Every value is calculated by DFT, and not measured, in the plane-wave PAW program VASP 6.6.1. The cell has 120 sites, on the measured lattice (Schutte et al., Journal of Solid State Chemistry, 1987, doi:10.1016/0022-4596(87)90057-0), with one mean-value k-point, a cutoff of 410 eV and the PAW files O, Se_GW and W_sv. The start is the lowest state of this charge in an earlier search of many sites, shapes and spins, in r²SCAN and HSE06. Its relaxation is in the meta-GGA r²SCAN, as a closed shell. That state's bonds, charges and core levels are used to choose at most three atoms, within 5.5 Å of the defect. On that structure, r²SCAN, the screened hybrid HSE06 and the GGA PBEsol give each one's binding energy as the difference of two total energies (ΔSCF), without and with a whole core hole. Its electron leaves the cell, the valence electrons relax, and the atoms and the other core electrons are held. The hole has no spin, and there is no spin–orbit coupling. Such an energy holds a constant of the PAW file, so only its shift is given, from a reference in the same supercell. Our own code aligns each cell with the perfect one by its far atoms' core levels, and takes out the potential of a charged defect's images, as Kumagai and Oba's point charges (Phys. Rev. B 89, 195205) in the crystal's calculated static permittivity. Bader charges are from critic2, with the smooth valence density summed in the whole density's basins, so they can differ from all-electron ones. The warm-ups start from neutral atoms' density, which in a charged cell draws a harmless warning from VASP's mixer (BRMIX).", "definitions": "A positive shift is to a higher binding energy. It's that between two peaks of one sample, with one Fermi level, in the limit of few defects. A defect that moves the Fermi level also moves all the peaks together, which isn't counted. A charged defect's own potential is counted, with no screening by free carriers or by a nearby defect of the other sign. The initial-state part is from the Kohn–Sham core level in the ground state, and the screening part is the rest, which is negative where the electrons screen the hole better than at the reference. The final state is the one that an SCF with a closed shell reached, and there are no satellites, widths or intensities. Few atoms lie beside a dilute defect, so a shift doesn't show that its peak could be seen. A small v is a vacancy.", "lab_check": "This method missed its lab check, whose mark was a mean miss of 25%. On 36 shifts of a host's atom with one or two known bonds changed, r²SCAN's mean miss was 0.63 eV, or 56% of the measured shifts' mean size (59% in HSE06 and 52% in PBEsol). Of the 34 that were measured at 0.3 eV or more, it gave 33 the right sign and 1 almost no shift, but it gave the smaller shift of Si–H in silicon the wrong sign. All are lines of O, C, Si, Ge or As, so no metal's line was checked, and none was measured at a lone defect in a bulk crystal. They are of the same bond at a surface, at an interface or in a film, where its strain, screening and charge differ. Our shift was too large in 13 of the 14 where our defect was charged (mostly O–H), and too small in 15 of the 22 where it was neutral. On 6 shifts between two forms of a guest, mostly in heavily doped or implanted samples, r²SCAN's mean miss was 2.55 eV (89%), with every sign right. Most of that miss is from two shifts in SiO₂ between forms of opposite charge, which it made about 2.5 times too large.", "known_error": "In our tests in r²SCAN, a cell about twice as large moved 35 shifts at 16 charged defects by a mean 0.02 eV (1.5% of their mean size) and at most 0.08, and 12 shifts at 6 neutral ones by a mean 0.04 eV (6%) and at most 0.15, at a deep defect in silicon. A cutoff of 600 eV with harder PAW files for the light elements moved 20 shifts by a mean 0.01 eV (0.7%). Like atoms' core levels in the perfect cells differ by up to 0.04 eV, and mostly by under 0.01, so a shift of under 0.1 eV means little. Searching 61 defects again, with three times the random moves, found a lower state at 7 of their 183 stable charges (4%).", "lines": [{"line": "O 1s", "atom": "O1", "which": "the defect's own O", "neighbours_in_r²SCAN": "3 W at 2.05 Å", "Bader_charge_in_r²SCAN_e": -1.09, "against": "the line of O_Se(0) in the same crystal", "shift_eV": {"r²SCAN": -0.02, "HSE06": -0.01, "PBEsol": -0.01}, "agreement_between_methods": "The three methods agree that it's within 0.1 eV of zero. They span 0.01 eV.", "parts_in_r²SCAN_eV": {"initial_state": -0.02, "screening": 0.0}, "alignment_and_images_included_in_r²SCAN_eV": -0.08, "reference_sites_in_r²SCAN": [{"neighbours": "3 W at 2.07 to 2.08 Å", "Bader_charge_e": -1.11}]}, {"line": "W 4f", "atom": "W4", "which": "the W whose bonds the defect changes most, or one of several such, which is on or near a site of its own, 2.1 Å from the nearest part of the defect", "neighbours_in_r²SCAN": "1 O at 2.05 Å and 4 Se at 2.53 to 2.54 Å", "Bader_charge_in_r²SCAN_e": 1.1, "against": "the line of W in the perfect crystal", "shift_eV": {"r²SCAN": 0.23, "HSE06": 0.26, "PBEsol": 0.2}, "agreement_between_methods": "The three methods agree on the sign. They span 0.06 eV, or 26% of their mean size.", "parts_in_r²SCAN_eV": {"initial_state": 0.25, "screening": -0.02}, "alignment_and_images_included_in_r²SCAN_eV": -0.14, "reference_sites_in_r²SCAN": [{"neighbours": "6 Se at 2.52 to 2.53 Å", "Bader_charge_e": 1.1}]}, {"line": "Se 3d", "atom": "Se11", "which": "of the Se at and around the defect, the one with the largest initial-state shift, which is on or near a site of its own, 3.2 Å from the nearest part of the defect", "neighbours_in_r²SCAN": "3 W at 2.52 to 2.56 Å and 1 O at 3.21 Å", "Bader_charge_in_r²SCAN_e": -0.53, "against": "the line of Se in the perfect crystal", "shift_eV": {"r²SCAN": 0.05, "HSE06": 0.05, "PBEsol": 0.04}, "agreement_between_methods": "The three methods agree that it's within 0.1 eV of zero. They span 0.01 eV.", "parts_in_r²SCAN_eV": {"initial_state": 0.08, "screening": -0.03}, "alignment_and_images_included_in_r²SCAN_eV": -0.14, "reference_sites_in_r²SCAN": [{"neighbours": "3 W at 2.52 to 2.53 Å", "Bader_charge_e": -0.55}]}], "structure_in_r²SCAN": {"shape": "One O lies 0.48 Å from a 3-fold site of Se, with 3 W at 2.05 Å. A 3-fold site of Se is empty, 2.85 Å from the O.", "largest_force_eV_per_Å": 0.02, "triplet_above_the_closed_shell_at_this_structure_and_k_point_eV": 1.04, "nearest_and_most_shifted_atoms": {"columns": "atom, x, y and z (Å from the defect's middle), Bader charge (e), and initial-state shift (eV; O 1s, Se 3d and W 4f) from its own site in the perfect crystal, or for one of the defect's own atoms from its reference", "rows": ["O1 0.004 0.001 -1.426 -1.09 -0.02", "W2 -1.446 -0.837 -0.239 +1.12 +0.25", "W3 0.000 1.677 -0.239 +1.11 +0.25", "W4 1.454 -0.840 -0.238 +1.10 +0.25", "Se5 -3.167 -0.006 1.417 -0.57 +0.03", "Se6 -1.587 -2.741 1.417 -0.56 +0.03", "Se7 1.576 2.749 1.418 -0.56 +0.04", "Se8 3.173 -0.010 1.417 -0.56 +0.04", "Se9 -1.580 2.759 1.416 -0.56 +0.03", "Se10 1.602 -2.748 1.416 -0.56 +0.03", "Se11 1.575 2.763 -1.906 -0.53 +0.08", "Se12 3.182 -0.018 -1.906 -0.53 +0.08", "Se13 -1.602 -2.744 -1.906 -0.53 +0.08", "Se14 -3.178 -0.017 -1.906 -0.53 +0.07", "Se15 1.616 -2.750 -1.904 -0.53 +0.08", "Se16 -1.574 2.772 -1.905 -0.53 +0.08"]}, "references": {"O_Se(0)": "One O lies 0.66 Å from a 3-fold site of Se, with 3 W at 2.07 to 2.08 Å."}, "primitive_cell_Å": ["3.2820 0.0000 0.0000", "-1.6410 2.8423 0.0000", "0.0000 0.0000 12.9600"], "supercell_matrix": [[0, -4, 0], [1, 0, 1], [-5, -3, 0]], "nearest_image_Å": 13.1}, "run_times": ["r²SCAN relaxation in VASP, with core levels and a triplet's single point, 2 runs (119 to 120 atoms): 1,252 to 1,758 s each on 16 vCPUs (AMD EPYC).", "r²SCAN relaxation of the perfect cell in VASP, with core levels (120 atoms): 370 s on 16 vCPUs (AMD EPYC).", "r²SCAN single point in VASP, and its Bader charges in critic2, 3 runs (119 to 120 atoms): 210 to 467 s each on 16 vCPUs (AMD EPYC).", "r²SCAN single points without a core hole and with each, in VASP, from a semilocal warm-up, 4 runs (119 to 120 atoms): 306 to 1,276 s each on 16 vCPUs (AMD EPYC, Intel Xeon).", "HSE06 single point without a core hole, in VASP, from a semilocal warm-up, 3 runs (119 to 120 atoms): 1,055 to 1,777 s each on 16 vCPUs (AMD EPYC, Intel Xeon).", "HSE06 single point with a core hole, in VASP, from a semilocal warm-up, 6 runs (119 to 120 atoms): 1,050 to 2,089 s each on 16 vCPUs (AMD EPYC, Intel Xeon).", "PBEsol single points without a core hole and with each, in VASP, from a semilocal warm-up, 4 runs (119 to 120 atoms): 198 to 608 s each on 16 vCPUs (AMD EPYC, Intel Xeon).", "PBEsol single point without a core hole, in VASP, from a semilocal warm-up (120 atoms): 175 s on 16 vCPUs (AMD EPYC)."]}